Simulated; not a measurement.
{"material": "amorphous SiO₂/largely crystalline HfO₂ with an oxide layer of 75% Lu and 25% Al", "family": "dipole layers between amorphous silica and largely crystalline hafnia", "design": {"dopant": "Al", "codopant": "Lu", "share": 75}, "added_cations_1e14_per_cm2": {"Al": 1.81, "Lu": 5.44}, "method": "Learned potentials made this structure. NEP89 quenched the two films, and PET-MAD relaxed them, and then, with every mass set to 25 u, melted the middle of the stack at 5000 K, held it at 3200 K for 4.5 ps, cooled it to 1400 K in 9 ps and then to 100 K, and relaxed it. r²SCAN at 500 eV (PAW, Γ point, dipole correction) then relaxed it for up to 12 steps, towards 0.12 eV/Å. Atoms tagged 0 stayed where the potentials put them, and those tagged 2 moved as one body. The undoped stacks' and crystalline oxides' values were calculated beforehand in the DFT code, with the same PAW files. A threshold shift is the vacuum step of a blank, which is the same stack with a layer of HfO₂, less this stack's.", "check_against_measurements": "This method missed its check: for six elements, differences between mean shifts were 0.32 V off, where 0.25 was allowed and predicting no change gives 0.44. That supports a large change's direction, and not its size. The other quantities are unchecked. Measured with Al alone, in other stacks: +40 mV for each 10¹⁴/cm² (Suarez-Segovia et al., IEEE Electron Device Letters), and +0.12 V for 0.56 nm of its oxide (Zheng et al., IEEE Transactions on Electron Devices, 2022). No measured shift was compared for Lu.", "limits": "There is no silicon channel, gate metal or fixed charge, and the layer was put at the interface by hand. The potentials have no explicit long-range electrostatics. PET-MAD's energies favour large dipoles more than r²SCAN's do, so it probably exaggerates differences between layers. The slab's free faces can set its gap. The melt's height is fixed by an assumed volume for each oxide, which the added thickness mostly repeats.", "note": "This is one small glass. Its step scatters from glass to glass by 0.6 to 1.2 V, depending on the layer, so only the mean of many is a prediction. A state's shares are as the DFT code divides it among the atoms, and another division would give other shares.", "zero_of_the_shifts": "The blank only adds HfO₂ to HfO₂, which should shift nothing, yet its vacuum step lies 0.26 ± 0.05 V from that of the stack with no layer, for an unknown cause. So the zero of these shifts is unsure by about that much, and those from the blank were mostly more negative than the measured ones. This layer's mean shift is negative from the blank and positive from the stack with no layer, so the calculation doesn't show which way it moves a threshold.", "threshold_shift_of_all_cells_V": {"mean": -0.116, "standard_error": 0.075, "cells": 128, "mean_from_the_stack_with_no_layer": 0.149}, "r2SCAN": {"vacuum_step_hafnia_less_silica_eV": -0.919, "slab_gap_eV": 4.262, "highest_filled_state_shares": {"Si": 0.0, "O": 0.93, "Hf": 0.06, "Lu": 0.0, "Al": 0.0}, "lowest_empty_state_shares": {"Si": 0.0, "O": 0.41, "Hf": 0.57, "Lu": 0.01, "Al": 0.0}, "threshold_shift_V": -0.59, "largest_force_left_eV_per_angstrom": 0.104, "dopants": {"Al": {"effective_coordination_number": 4.76, "oxygen_bond_angstrom": 1.846, "share_of_its_oxygens_on_Si": 0.22, "share_of_its_oxygens_on_Hf": 0.78}, "Lu": {"effective_coordination_number": 5.45, "oxygen_bond_angstrom": 2.217, "share_of_its_oxygens_on_Si": 0.54, "share_of_its_oxygens_on_Hf": 0.46}}, "Si_O_Si_bridges": 41, "oxygens_on_one_Si": 14, "O_O_bonds": 0}, "structure_from_the_learned_potentials": {"cell_angstrom": [10.5, 10.5, 29.0], "elements": "Si O O O O O O Si O Si O O Si O Si Si O O O O O O O Si O Si Si Si O Si O O Si O Si O O O Si Si O O O O O O Si Si O O O O O O Si Si O O O O O Si Si O O O O Si O Si O Si O Hf Hf O Hf Hf Hf O O Hf Hf O O Hf Hf O Hf O O O O O O O Hf O Hf Hf O O O Hf O O O O O O Hf O O Hf O O O Hf O O O Hf O O O Hf O Hf O O O O O O O Hf Hf O Hf Hf O O O O Lu Lu Lu O O Lu O O Lu Al O O Lu O O O O Al O O", "tags": "00010101010100010110011010101001110000010110100111100011001011001011111012222121222122121121212221111221221122111111122222211221112121211221211111111111111111111111", "positions_angstrom": [[4.192, 7.309, 6.506], [10.113, 2.678, 7.182], [5.676, 0.878, 5.384], [3.432, 5.089, 12.308], [7.445, 2.252, 6.889], [2.657, 7.248, 13.782], [2.158, 2.069, 6.66], [5.643, 9.935, 11.364], [2.629, 6.923, 6.278], [4.019, 0.64, 13.536], [1.363, 6.406, 8.606], [2.066, 6.896, 11.109], [7.486, 5.762, 8.84], [6.693, 7.176, 8.727], [5.198, 10.013, 6.203], [8.206, 0.316, 9.983], [8.448, 8.192, 6.639], [7.705, 5.259, 10.305], [9.231, 8.059, 12.649], [10.499, 6.681, 6.239], [5.989, 3.708, 5.516], [3.821, 3.384, 10.306], [10.39, 7.971, 10.27], [3.377, 1.341, 7.456], [6.695, 0.289, 15.385], [1.363, 6.176, 6.979], [6.767, 0.832, 13.837], [5.959, 2.256, 6.266], [5.356, 1.618, 13.58], [1.162, 3.162, 7.342], [6.44, 9.789, 7.224], [8.607, 4.807, 12.561], [0.802, 6.611, 10.109], [9.319, 10.406, 11.144], [8.837, 1.728, 7.486], [5.156, 6.067, 6.146], [8.263, 9.516, 9.042], [6.666, 4.734, 7.886], [5.213, 7.354, 9.344], [10.222, 4.746, 12.238], [4.788, 8.552, 5.6], [5.893, 4.215, 11.761], [4.742, 5.976, 10.116], [4.737, 2.256, 7.366], [6.665, 0.441, 10.556], [1.644, 3.34, 8.898], [6.424, 5.077, 6.292], [9.602, 5.959, 16.507], [6.65, 6.58, 12.45], [4.234, 10.43, 12.045], [0.057, 3.28, 12.844], [8.926, 6.031, 8.157], [8.643, 1.626, 9.094], [3.774, 10.405, 6.872], [4.461, 4.655, 11.093], [7.189, 5.228, 11.834], [4.245, 7.67, 8.103], [7.83, 5.786, 5.791], [5.335, 8.612, 10.469], [1.404, 4.589, 6.655], [0.765, 5.782, 13.085], [10.048, 8.925, 11.55], [8.938, 6.659, 6.646], [8.978, 0.225, 6.874], [0.792, 9.442, 12.451], [2.813, 1.052, 8.953], [0.048, 5.266, 10.715], [2.536, 2.41, 9.895], [1.778, 1.887, 11.157], [2.319, 6.233, 12.573], [6.579, 9.892, 12.824], [8.029, 9.513, 7.432], [6.008, 1.647, 17.703], [9.537, 1.414, 23.19], [4.289, 9.248, 22.088], [0.79, 7.809, 23.613], [6.038, 1.413, 23.19], [7.689, 2.858, 18.275], [9.537, 6.664, 23.188], [9.17, 5.131, 15.22], [2.539, 8.131, 21.796], [7.787, 9.251, 22.092], [2.538, 6.66, 23.186], [10.307, 10.305, 17.36], [0.785, 5.368, 23.555], [0.788, 3.997, 22.087], [9.456, 5.846, 19.593], [7.783, 5.37, 23.562], [2.672, 0.322, 19.536], [0.76, 9.794, 19.832], [7.789, 2.563, 23.616], [8.471, 2.265, 16.462], [6.038, 2.883, 21.8], [4.465, 1.409, 19.631], [7.789, 7.812, 23.616], [4.287, 7.809, 23.614], [7.786, 4.0, 22.09], [4.206, 6.735, 19.728], [7.102, 8.323, 16.917], [6.13, 0.165, 19.345], [7.76, 9.491, 20.038], [2.538, 2.881, 21.795], [4.286, 2.56, 23.614], [1.895, 0.807, 15.939], [7.783, 0.121, 23.564], [9.526, 0.161, 21.605], [3.137, 7.636, 17.435], [1.686, 9.231, 15.459], [0.79, 2.559, 23.614], [2.533, 0.156, 21.604], [2.5, 5.687, 19.499], [5.286, 9.593, 17.503], [2.458, 10.237, 17.657], [0.791, 3.288, 18.172], [3.756, 1.738, 16.528], [2.534, 1.196, 13.835], [8.185, 1.523, 13.721], [0.788, 9.247, 22.088], [9.537, 8.135, 21.801], [6.033, 0.16, 21.604], [0.785, 0.118, 23.557], [4.288, 3.998, 22.087], [2.534, 5.406, 21.603], [2.212, 2.124, 18.905], [9.788, 2.102, 18.805], [6.038, 6.661, 23.189], [6.032, 5.41, 21.602], [4.229, 2.959, 18.316], [0.767, 4.389, 19.974], [5.938, 7.225, 18.106], [4.288, 0.118, 23.56], [9.837, 4.826, 17.726], [6.039, 8.134, 21.801], [2.629, 4.448, 17.935], [9.526, 5.41, 21.603], [6.089, 5.689, 19.507], [9.348, 0.161, 19.344], [9.538, 2.885, 21.801], [2.538, 1.411, 23.187], [8.905, 0.276, 15.974], [4.288, 5.367, 23.559], [4.239, 4.209, 19.982], [6.011, 4.164, 18.085], [7.95, 4.246, 19.821], [9.627, 3.09, 14.862], [7.338, 8.039, 13.687], [1.11, 8.49, 17.64], [4.229, 10.201, 14.893], [7.598, 1.489, 19.699], [3.723, 8.167, 15.435], [5.955, 7.851, 15.328], [8.52, 6.902, 17.278], [0.432, 8.014, 14.254], [4.434, 8.11, 18.561], [7.784, 6.739, 19.886], [0.782, 6.88, 19.18], [0.657, 1.133, 12.639], [0.922, 2.637, 16.258], [7.868, 10.097, 17.71], [4.278, 9.387, 19.864], [0.009, 0.845, 14.779], [5.179, 0.593, 16.421], [0.359, 6.939, 16.168], [8.66, 8.835, 15.282]]}, "structure_after_r2SCAN": {"cell_angstrom": [10.5, 10.5, 29.0], "elements": "Si O O O O O O Si O Si O O Si O Si Si O O O O O O O Si O Si Si Si O Si O O Si O Si O O O Si Si O O O O O O Si Si O O O O O O Si Si O O O O O Si Si O O O O Si O Si O Si O Hf Hf O Hf Hf Hf O O Hf Hf O O Hf Hf O Hf O O O O O O O Hf O Hf Hf O O O Hf O O O O O O Hf O O Hf O O O Hf O O O Hf O O O Hf O Hf O O O O O O O Hf Hf O Hf Hf O O O O Lu Lu Lu O O Lu O O Lu Al O O Lu O O O O Al O O", "tags": "00010101010100010110011010101001110000010110100111100011001011001011111012222121222122121121212221111221221122111111122222211221112121211221211111111111111111111111", "positions_angstrom": [[4.192, 7.309, 6.506], [10.113, 2.678, 7.182], [5.676, 0.878, 5.384], [3.399, 4.986, 12.224], [7.445, 2.252, 6.889], [2.649, 7.126, 13.719], [2.158, 2.069, 6.66], [5.615, 9.953, 11.302], [2.629, 6.923, 6.278], [3.991, 0.545, 13.508], [1.363, 6.406, 8.606], [2.02, 6.846, 11.093], [7.486, 5.762, 8.84], [6.693, 7.176, 8.727], [5.198, 10.013, 6.203], [8.188, 0.322, 9.974], [8.448, 8.192, 6.639], [7.697, 5.226, 10.287], [9.209, 8.023, 12.562], [10.499, 6.681, 6.239], [5.989, 3.708, 5.516], [3.893, 3.377, 10.182], [10.352, 7.947, 10.19], [3.377, 1.341, 7.456], [6.721, 0.17, 15.27], [1.363, 6.176, 6.979], [6.722, 0.815, 13.761], [5.959, 2.256, 6.266], [5.287, 1.572, 13.585], [1.162, 3.162, 7.342], [6.44, 9.789, 7.224], [8.589, 4.751, 12.53], [0.763, 6.586, 10.088], [9.302, 10.389, 11.124], [8.837, 1.728, 7.486], [5.156, 6.067, 6.146], [8.263, 9.516, 9.042], [6.666, 4.734, 7.886], [5.213, 7.354, 9.344], [10.19, 4.67, 12.163], [4.788, 8.552, 5.6], [5.887, 4.172, 11.739], [4.752, 5.974, 10.106], [4.737, 2.256, 7.366], [6.631, 0.462, 10.491], [1.644, 3.34, 8.898], [6.424, 5.077, 6.292], [9.593, 5.845, 16.411], [6.633, 6.55, 12.397], [4.205, 10.426, 11.976], [0.008, 3.183, 12.712], [8.926, 6.031, 8.157], [8.643, 1.626, 9.094], [3.774, 10.405, 6.872], [4.479, 4.624, 11.036], [7.176, 5.185, 11.813], [4.245, 7.67, 8.103], [7.83, 5.786, 5.791], [5.326, 8.614, 10.437], [1.404, 4.589, 6.655], [0.743, 5.669, 13.03], [10.028, 8.894, 11.478], [8.938, 6.659, 6.646], [8.978, 0.225, 6.874], [0.81, 9.368, 12.338], [2.813, 1.052, 8.953], [-0.0, 5.233, 10.653], [2.579, 2.424, 9.878], [1.903, 1.933, 11.191], [2.291, 6.121, 12.52], [6.56, 9.893, 12.732], [8.029, 9.513, 7.432], [5.978, 1.446, 17.576], [9.478, 1.206, 23.028], [4.23, 9.039, 21.927], [0.731, 7.6, 23.451], [5.978, 1.204, 23.028], [7.629, 2.666, 18.133], [9.478, 6.455, 23.027], [9.071, 5.064, 15.133], [2.48, 7.923, 21.634], [7.727, 9.042, 21.93], [2.479, 6.452, 23.024], [10.445, 10.288, 17.138], [0.725, 5.16, 23.393], [0.729, 3.789, 21.925], [9.402, 5.699, 19.445], [7.724, 5.162, 23.4], [2.634, 0.136, 19.386], [0.699, 9.596, 19.651], [7.73, 2.354, 23.454], [8.435, 2.122, 16.332], [5.979, 2.675, 21.638], [4.389, 1.242, 19.485], [7.73, 7.604, 23.454], [4.228, 7.601, 23.453], [7.727, 3.792, 21.928], [4.181, 6.539, 19.606], [7.127, 8.164, 16.854], [6.075, 0.005, 19.246], [7.692, 9.307, 19.866], [2.479, 2.672, 21.633], [4.226, 2.351, 23.452], [1.773, 0.65, 15.944], [7.724, -0.087, 23.402], [9.467, -0.047, 21.443], [3.117, 7.42, 17.334], [1.69, 9.101, 15.343], [0.731, 2.351, 23.452], [2.474, -0.052, 21.442], [2.471, 5.492, 19.348], [5.331, 9.408, 17.397], [2.532, 9.968, 17.543], [0.73, 3.133, 18.006], [3.721, 1.52, 16.408], [2.504, 1.05, 13.84], [8.092, 1.572, 13.591], [0.729, 9.039, 21.926], [9.477, 7.927, 21.639], [5.974, -0.048, 21.442], [0.725, -0.09, 23.395], [4.228, 3.79, 21.925], [2.475, 5.198, 21.441], [2.117, 1.865, 18.621], [9.727, 1.943, 18.666], [5.979, 6.452, 23.027], [5.973, 5.201, 21.441], [4.178, 2.774, 18.142], [0.729, 4.195, 19.813], [5.932, 7.034, 17.984], [4.229, -0.09, 23.398], [9.83, 4.682, 17.58], [5.98, 7.926, 21.639], [2.587, 4.251, 17.777], [9.466, 5.202, 21.442], [6.054, 5.491, 19.364], [9.309, 0.022, 19.215], [9.478, 2.677, 21.639], [2.479, 1.203, 23.025], [8.92, 0.152, 15.837], [4.228, 5.159, 23.397], [4.162, 4.004, 19.822], [5.946, 3.97, 17.928], [7.894, 4.079, 19.641], [9.513, 3.017, 14.715], [7.306, 8.031, 13.614], [1.1, 8.312, 17.544], [4.3, 10.017, 14.762], [7.554, 1.322, 19.587], [3.719, 8.016, 15.352], [5.987, 7.72, 15.266], [8.598, 6.8, 17.288], [0.402, 7.926, 14.162], [4.424, 7.904, 18.444], [7.721, 6.552, 19.805], [0.761, 6.705, 19.063], [0.713, 1.052, 12.57], [0.828, 2.543, 16.077], [7.983, 9.938, 17.573], [4.243, 9.193, 19.721], [-0.055, 0.709, 14.615], [5.159, 0.396, 16.297], [0.361, 6.794, 16.043], [8.694, 8.675, 15.199]]}, "run_times": ["melt and quench of 2 cells with the learned potential PET-MAD, 64 runs (164 atoms): 2,341 to 5,345 s each on 4 vCPUs (AMD EPYC, Intel Xeon).", "r²SCAN relaxation, 128 runs (164 atoms): 129 to 1,800 s each on 16 vCPUs (AMD EPYC, Intel Xeon).", "HSE06 single point, 4 runs (164 atoms): 453 to 1,175 s each on 16 vCPUs (AMD EPYC, Intel Xeon)."]}